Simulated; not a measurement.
{"formula": "MnOF2", "space_group": "P2_1/c", "property": "magnetic ordering temperature, exchange couplings and magnons", "method": {"name": "r²SCAN+U (U = 1.7 eV on Mn) fit to collinear orders' energies, with a classical Monte Carlo", "program": "The DFT code and UppASD 6.0.2", "known_error": "On oxides and fluorides with a U it was mostly too low, and came within a quarter of the measured ordering temperature for 7 of 9 in our first test but only 1 of 11 in a second, where it gave 0.1 to 2 times the measured one, and it was far too high for a ferromagnetic iodide."}, "notes": ["These values belong to the calculated collinear order, which may well not be the real one, and another order would have others.", "The couplings are from the energies of collinear orders, with the relaxed crystal held. 30 runs were made, in cells of up to 32 atoms. The k-meshes have 40 to 80 points.", "The Curie–Weiss temperature is much rougher than an ordering temperature, and can have the wrong sign where couplings compete.", "With the same couplings, quantum spins S would have mean-field and Curie–Weiss temperatures (S + 1)/S times as large as these classical ones.", "With a U the couplings and magnons may still be too strong. Classical spins order too low, which can hide that in the temperature.", "The remaining notes are on the crystal's structure and ground state.", "A non-collinear magnetic order, of which none was calculated, may be lower.", "In our tests on five chlorides and bromides, the gap in r²SCAN with a U was up to 1.5 eV too narrow. We have tested no fluoride, whose gap may be several eV too narrow.", "r²SCAN+U can choose the wrong magnetic order, or give one to a crystal that really has none."], "caution": "Some of these results are doubtful; see the notes after them.", "structure": {"cell": {"a": 7.687, "b": 4.801, "c": 5.83, "beta": 102.13}, "sites": [["Mn", "4e", 0.1781, 0.0148, 0.3881], ["O", "4e", 0.4457, 0.5958, 1.0032], ["F", "4e", 0.0842, 0.6603, 0.1784], ["F", "4e", 0.2461, 0.1527, 0.0972]], "relaxed_in": "r²SCAN+U (U = 1.7 eV on Mn)", "starting_structure": "a calculated one from the Alexandria database"}, "values": {"curie_temperature_K": null}, "ground_state": {"method": "r²SCAN+U", "program": "dft", "energy_above_hull_meV_per_atom": 124, "magnetic_order": "ferromagnetic"}, "notes_on_the_results": {"notes": ["The fit is too poor for any of the figures below to be given as a value. Such a misfit comes from couplings of more than two spins, from orbitals that are filled differently in different orders, or from longer couplings than could be fitted.", "They are fitted to E = −Σ J e·e over pairs of unit vectors, so a positive J favours parallel spins. There are 7 couplings, out to 4.8 Å, which take in those of longer bonds. Of the couplings, 6 are too small to tell from none, and taken as none. The fit misses the energies by 96 meV per spin, where those energies span 560 meV per spin. The spins are Mn 4.0 μB, by the orders' net moments.", "The chief couplings in meV, each with the first atom's number of such neighbours: Mn–Mn +398.1 (1 at 4.85 Å).", "All of one atom's couplings add up to: Mn +398 meV.", "In the model this order is stable against every small turn, so no spiral, canting or other order lies lower.", "In a classical Monte Carlo (UppASD) it is disordered even at a twenty-fifth of the 1540 K of mean field, so no ordering temperature or magnons are given. Its couplings of over a twentieth of the strongest join the spins only into small groups. The Curie–Weiss temperature is +1540 K.", "The remaining notes are on the crystal's structure and ground state.", "The crystal holds O₂ or O₃ units that are hardly reduced. They gain from oxygen's fitted energy without having reacted, so it looks more stable than it is."]}, "run_times": {"this_property": ["r²SCAN+U single point, 3 runs (16 atoms, 80 k-points, spin-polarised): 37 to 61 s each on 4 vCPUs (AMD EPYC), summing to 2.5 min.", "r²SCAN+U single point, 27 runs (spin-polarised): from 10 s (16 atoms, 80 k-points) to 39 s (32 atoms, 40 k-points) on 16 vCPUs (AMD EPYC), summing to 9.3 min.", "UppASD, classical Heisenberg Monte Carlo temperature scan with the model's ground state and spin waves (4 spins and 2 couplings per cell, supercells of some thousands of spins): 7 s on 16 vCPUs (AMD EPYC).", "Together these used 2.7 vCPU-hours."]}}